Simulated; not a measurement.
{"formula": "Pb5Bi2Po2S6", "space_group": "P-3m1", "property": "Bader charges", "method": {"name": "r²SCAN+rVV10, with Bader's analysis of the density", "program": "our DFT code", "known_error": "In our tests on over 100 crystals, our DFT code's and VASP's mean charges of an element differed by 0.01 e in the median, and by about 0.3 e at most, in perchlorates, where our DFT code's match a calculation with all the electrons."}, "notes": ["A Bader charge is not an oxidation state: in a salt it's usually smaller, and in an alloy it also counts how the atoms share the space.", "Our own script averages the atoms' charges, and gives any maximum of the density on a bond between two like atoms of a non-metal or metalloid to those atoms.", "The values leave out spin–orbit coupling.", "The remaining notes are on the crystal's structure and ground state.", "Nearly all the compounds of Po from which the hull is built are copies of like elements' compounds, so a missing competing phase is likelier than usual.", "Without spin–orbit coupling, the gap in r²SCAN+rVV10 of a compound of Pb, Bi or Po can be far wider than the real one, as it is in PbTe and Bi₂Te₃.", "With spin–orbit coupling a gap in r²SCAN+rVV10 is usually too narrow, so it needn't be nearer the real one than the gap without."], "structure": {"cell": {"a": 4.246, "c": 27.324}, "sites": [["Pb", "1a", 0, 0, 0], ["Pb", "2d", "1/3", "2/3", 0.1241], ["Pb", "2d", "1/3", "2/3", 0.7518], ["Bi", "2c", 0, 0, 0.3734], ["Po", "2d", "1/3", "2/3", 0.5575], ["S", "2c", 0, 0, 0.1861], ["S", "2d", "1/3", "2/3", 0.3097], ["S", "2d", "1/3", "2/3", 0.938]], "relaxed_in": "r²SCAN+rVV10", "starting_structure": "a guess, made by putting other elements into another crystal's structure, with its cell estimated from like compounds, by learned potentials and a fit to DFT's volumes"}, "values": {"mean_charges_e": {"Pb": 1.06, "Bi": 0.82, "Po": -0.33, "S": -1.04}, "mean_basin_volumes_Å3": {"Pb": 24.5, "Bi": 26.2, "Po": 41.5, "S": 28.1}}, "ground_state": {"method": "r²SCAN+rVV10", "program": "our DFT code", "energy_above_hull_meV_per_atom": 2, "magnetic_order": "none"}, "notes_on_the_results": {"notes": ["The remaining notes are on the crystal's structure and ground state.", "Spin–orbit coupling takes the ground state's density of states at the Fermi level from 0.00 to 0.02 per eV per atom."]}, "run_times": {"this_property": ["Our DFT code, r²SCAN+rVV10 single point with Bader charges (15 atoms, 144 k-points): 19 s on 16 vCPUs (Intel Xeon)."]}}